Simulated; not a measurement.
{"series": "Ions by the loss of CO from Ni(CO)ₙ(PF3), in the gas", "what_changes": "the number of CO ligands, n", "about": "These values are gathered from the members' own records, and the series may have further members that aren't given here. A pair of members is compared in the methods that have both. The methods disagree on it if two put it in opposite orders, each by more than any stated margin, and it's otherwise too close to tell if one is within that margin. Signs are counted likewise. A percentage is null where the mean size is within the margin. Agreement between methods doesn't show that they're right.", "quantities": [{"quantity": "the threshold at 0 K of dissociative ionisation, in eV", "methods_and_checks": ["A threshold is the least energy that an electron has to bring for the parts at rest, with no barrier or resonance calculated, and a negative one means that the step gives out energy. Single points in PySCF, in a triple-zeta basis with diffuse functions (quadruple zeta for CCSD(T)), on ωB97X-D3(BJ) structures, with a shared spin–orbit shift and, unless the value is vertical, zero-point energy. A member may never have been made. Each ion has the lowest form that any start reached. Other isomers weren't searched for, and may lie lower. The check that follows covers only the members that are marked as within it. On 16 measured thresholds of dissociative ionisation (of halomethanes, three hydrides and three carbonyls), ωB97M-V is off by a mean of 0.25 eV (2.1%), which passes the limit of 3% that was set beforehand, as do its trends."], "members": [{"member": "e⁻ + Ni(CO)(PF3) → Ni(PF3)⁺ + CO + 2 e⁻", "note": "ωB97M-V is 0.78 eV from CCSD(T) for this value, so the main value is unsure. CCSD(T) is unsure, since its triples move it by 1.30 eV for this value.", "ωB97M-V": 8.69, "PBE0-D3(BJ)": 9.01, "r²SCAN-D4": 9.98, "B2GP-PLYP-D3(BJ)": 10.48, "CCSD(T)": 9.47}, {"member": "e⁻ + Ni(CO)2(PF3) → Ni(CO)(PF3)⁺ + CO + 2 e⁻", "note": "ωB97M-V lies 0.36 eV outside the other functionals' range for this value, so the main value is unsure. In smaller compounds of transition metals where it did so, CCSD(T) usually lay towards the others. The double hybrid lies 0.74 eV outside the other functionals' range for this value. Either side may be wrong, as where one determinant describes a species badly.", "ωB97M-V": 8.6, "PBE0-D3(BJ)": 8.96, "r²SCAN-D4": 9.93, "B2GP-PLYP-D3(BJ)": 10.67}, {"member": "e⁻ + Ni(CO)3(PF3) → Ni(CO)2(PF3)⁺ + CO + 2 e⁻", "note": "ωB97M-V lies 0.34 eV outside the other functionals' range for this value, so the main value is unsure. In smaller compounds of transition metals where it did so, CCSD(T) usually lay towards the others. The double hybrid lies 1.25 eV outside the other functionals' range for this value. Either side may be wrong, as where one determinant describes a species badly.", "ωB97M-V": 8.75, "PBE0-D3(BJ)": 9.09, "r²SCAN-D4": 10.02, "B2GP-PLYP-D3(BJ)": 11.28}], "agreement": {"margin": 0.05, "all methods": {"on_each_member's_sign": {"agree": 3, "disagree": 0}, "on_each_pair's_order": {"agree": 1, "disagree": 1, "too_close_to_tell": 1}}, "PBE0-D3(BJ) against ωB97M-V": {"on_each_member's_sign": {"agree": 3, "disagree": 0}, "on_each_pair's_order": {"agree": 2, "disagree": 0, "too_close_to_tell": 1}, "mean_difference": 0.34, "mean_absolute_difference_as_percent_of_the_mean_size": 3.9, "mean_absolute_difference_in_changes_between_members_as_percent_of_their_mean_size": 26.7}, "r²SCAN-D4 against ωB97M-V": {"on_each_member's_sign": {"agree": 3, "disagree": 0}, "on_each_pair's_order": {"agree": 1, "disagree": 0, "too_close_to_tell": 2}, "mean_difference": 1.3, "mean_absolute_difference_as_percent_of_the_mean_size": 14.9, "mean_absolute_difference_in_changes_between_members_as_percent_of_their_mean_size": 40.0}, "B2GP-PLYP-D3(BJ) against ωB97M-V": {"on_each_member's_sign": {"agree": 3, "disagree": 0}, "on_each_pair's_order": {"agree": 2, "disagree": 1}, "mean_difference": 2.13, "mean_absolute_difference_as_percent_of_the_mean_size": 24.5, "mean_absolute_difference_in_changes_between_members_as_percent_of_their_mean_size": 493.3}}}, {"quantity": "the threshold at 0 K of dissociative attachment, with the electron on what remains, in eV", "methods_and_checks": ["A threshold is the least energy that an electron has to bring for the parts at rest, with no barrier or resonance calculated, and a negative one means that the step gives out energy. Single points in PySCF, in a triple-zeta basis with diffuse functions (quadruple zeta for CCSD(T)), on ωB97X-D3(BJ) structures, with a shared spin–orbit shift and, unless the value is vertical, zero-point energy. A member may never have been made. Each ion has the lowest form that any start reached. Other isomers weren't searched for, and may lie lower. Thresholds of attachment aren't checked against measurements."], "members": [{"member": "e⁻ + Ni(CO)(PF3) → Ni(PF3)⁻ + CO", "note": "In the reference determinant of CCSD(T), Ni(PF3)⁻ is a mixture of spins (⟨S²⟩ is 1.22, against 0.75 for a pure doublet), which makes CCSD(T) less sure.", "ωB97M-V": 1.02, "PBE0-D3(BJ)": 1.12, "r²SCAN-D4": 1.25, "B2GP-PLYP-D3(BJ)": 1.07, "CCSD(T)": 1.17}, {"member": "e⁻ + Ni(CO)2(PF3) → Ni(CO)(PF3)⁻ + CO", "note": "The double hybrid lies 1.77 eV outside the other functionals' range for this value. Either side may be wrong, as where one determinant describes a species badly. In the reference determinant of B2GP-PLYP-D3(BJ), Ni(CO)(PF3)⁻ is a mixture of spins (⟨S²⟩ is 1.26, against 0.75 for a pure doublet), which makes B2GP-PLYP-D3(BJ) less sure.", "ωB97M-V": 0.78, "PBE0-D3(BJ)": 0.8, "r²SCAN-D4": 0.93, "B2GP-PLYP-D3(BJ)": 2.7}, {"member": "e⁻ + Ni(CO)3(PF3) → Ni(CO)2(PF3)⁻ + CO", "ωB97M-V": -0.06, "PBE0-D3(BJ)": -0.13, "r²SCAN-D4": -0.1, "B2GP-PLYP-D3(BJ)": 0.46}], "agreement": {"margin": 0.05, "all methods": {"on_each_member's_sign": {"agree": 2, "disagree": 1}, "on_each_pair's_order": {"agree": 2, "disagree": 1}}, "PBE0-D3(BJ) against ωB97M-V": {"on_each_member's_sign": {"agree": 3, "disagree": 0}, "on_each_pair's_order": {"agree": 3, "disagree": 0}, "mean_difference": 0.0167, "mean_absolute_difference_as_percent_of_the_mean_size": 10.2, "mean_absolute_difference_in_changes_between_members_as_percent_of_their_mean_size": 15.7}, "r²SCAN-D4 against ωB97M-V": {"on_each_member's_sign": {"agree": 3, "disagree": 0}, "on_each_pair's_order": {"agree": 3, "disagree": 0}, "mean_difference": 0.113, "mean_absolute_difference_as_percent_of_the_mean_size": 22.6, "mean_absolute_difference_in_changes_between_members_as_percent_of_their_mean_size": 25.0}, "B2GP-PLYP-D3(BJ) against ωB97M-V": {"on_each_member's_sign": {"agree": 2, "disagree": 1}, "on_each_pair's_order": {"agree": 2, "disagree": 1}, "mean_difference": 0.83, "mean_absolute_difference_as_percent_of_the_mean_size": 133.9, "mean_absolute_difference_in_changes_between_members_as_percent_of_their_mean_size": 173.1}}}]}